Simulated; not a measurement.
{"formula": "FeRu2Ir6", "space_group": "C2/m", "property": "Bader charges", "method": {"name": "r²SCAN, with Bader's analysis of the density", "program": "our DFT code", "known_error": "In our tests on over 100 crystals, our DFT code's and VASP's mean charges of an element differed by 0.01 e in the median, and by about 0.3 e at most, in perchlorates, where our DFT code's match a calculation with all the electrons."}, "notes": ["A Bader charge is not an oxidation state: in a salt it's usually smaller, and in an alloy it also counts how the atoms share the space.", "Our own script averages the atoms' charges, and gives any maximum of the density on a bond between two like atoms of a non-metal or metalloid to those atoms.", "Electrons between the atoms, as in an electride, count as an atom's unless the density has a maximum there.", "The values leave out spin–orbit coupling.", "The remaining notes are on the crystal's structure and ground state.", "r²SCAN puts the magnetic metals Cr, Fe and Co too low in energy beside many of their compounds, so one that has been made can seem unstable, most of all where that element is among its competing phases.", "r²SCAN can give a metal moments that are too large, or that the real one lacks, and can choose the wrong order."], "structure": {"cell": {"a": 11.427, "b": 3.815, "c": 6.03, "beta": 108.34}, "sites": [["Fe", "2a", 0, 0, 0], ["Ru", "4i", 0.4432, 0, 0.6629], ["Ir", "4i", 0.1081, 0, 0.6636], ["Ir", "4i", 0.2192, 0, 0.3325], ["Ir", "4i", 0.3345, 0, 0.0024]], "relaxed_in": "r²SCAN", "starting_structure": "a calculated one from the Alexandria database"}, "values": {"mean_charges_e": {"Fe": 0.76, "Ru": 0.24, "Ir": -0.2}, "mean_basin_volumes_Å3": {"Fe": 9.5, "Ru": 13.0, "Ir": 14.9}}, "ground_state": {"method": "r²SCAN", "program": "our DFT code", "energy_above_hull_meV_per_atom": 51, "magnetic_order": "antiferromagnetic"}, "run_times": {"this_property": ["Our DFT code, r²SCAN single point with Bader charges (18 atoms, 432 k-points, spin-polarised): 3.5 min on 16 vCPUs (AMD EPYC)."]}}